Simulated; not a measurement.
{"step": "CH2* → CH* + H*", "face": "CoSi(100)", "about": "Part of a network of reactions for the thermal atomic layer deposition of CoSi on itself. The slab was cut from the crystal at rev-vdW-DF2's lattice (a = 4.419 Å), and is 7.5 Å thick, with its lowest 50% of atoms held and Co and Si outermost. In rev-vdW-DF2 it had the lowest surface energy, by only 1 to 3%, of 29 endings of 6 low-index faces that aren't polar, each in its smallest cell, at chemical potentials midway between those of the film's equilibria with its two neighbouring solids. In rev-vdW-DF2's tests of this slab with Cl, CO and an adatom, a finer k-mesh than the energies' moved an energy of adsorption by up to 0.008 eV (0.5%), a wider cell (where the site was the same) by 0.005 eV (0.3%), and more held layers by 0.01 eV (0.7%), where the percentages are of those energies' mean size. The clean slab has no moment in rev-vdW-DF2, but r²SCAN+rVV10 has a magnetic state that is 20 meV an atom lower, which isn't used.", "method": "Plane-wave PAW DFT in our DFT code. rev-vdW-DF2 made the structures and vibrations, from starts that learned potentials proposed, and r²SCAN+rVV10, optB88-vdW and RPBE are single points on those structures. optB88-vdW is close kin to rev-vdW-DF2, so their agreement shows little, and RPBE has no dispersion, so it binds large fragments too weakly. A star marks what is adsorbed. Each fragment is alone in its cell on a clean face, where a film that grows is crowded and rough. Energies are electronic, with no zero-point energy unless they say so. The slab is Co48Si48, with its lowest 48 atoms held, in a cell of 1.17 nm² by 22.5 Å, with a dipole correction. Its k-mesh is 2×2 shifted for structures and 3×3 for energies, which are extrapolated from a Gaussian smearing of 0.2 eV. Each energy had a search for lower electronic states. rev-vdW-DF2's also tested for a magnet, and the other methods have spin only where it found one. Wavenumbers are with the slab held still, so by the reduced mass the stretch of a bond to one of its atoms is too low, by up to about half where that atom is much the lighter. Reactants and products are each at their lowest found, and apart, from runs that aren't among those timed here. Atoms count as bonded within 1.22 times the sum of their covalent radii plus 0.1 Å, and hollows of different stacking aren't told apart.", "search": "The learned potential PET-MAD began 18 scans and 40 guesses with the bonds half made, and refined the lowest, which it also tried at 24 other places. Another learned potential climbed from 32 copies of the lowest tops. DFT tried 3 of the lowest paths, and a lower one may exist. Moves between sites and conformers are taken to be faster than the step. One calculator jumped between all these structures, which is the likely cause of any warning on its trajectory's energy.", "known_errors": ["Against 15 barriers of small molecules on Ru, Rh, Ir and NiAl, derived from measurements (three are those of functionals that match molecular beams, one of them RPBE), the mean absolute error was 0.41 eV (46% of the mean size) in rev-vdW-DF2, 0.50 (55%) in r²SCAN+rVV10, 0.35 (39%) in optB88-vdW and 0.16 (18%) in RPBE. On average rev-vdW-DF2 put the 7 from the gas 0.56 eV (77%) too low, the 5 splittings on the surface 0.29 eV (31%) too low and the 3 recombinations 0.28 eV (22%) too high. In rev-vdW-DF2, 29 differences between them of over 0.2 eV (0.87 on average) were 58% off, and 86% had the right sign. So rev-vdW-DF2 missed our pass mark (0.2 eV and 25%, with differences under 50% off and 85% right in sign). RPBE met it. Trends between faces are barely tested. No measured case had a halogen, a precursor or a large ligand, or was on Mo or a silicide.", "A random 162 steps were searched again on PET-MAD alone, about three times as hard and from another seed. In rev-vdW-DF2 its top was over 0.1 eV lower (about 14% of a typical barrier) in 24, and that much higher in 11. Only 10 of the lower ones were converged saddles that lead to the products, and those were at most 0.5 eV lower.", "As a test of the program alone, VASP made r²SCAN+rVV10 single points on the same structures for 1099 steps of smaller fragments without spin. Its barriers differed from our DFT code's by a mean 0.004 eV (0.6% of their mean size), and by at most 0.03."], "outcome": "The top is a saddle that was converged on DFT's forces, with a negative curvature along its mode. DFT relaxations from its two sides gave the structures before and after it. Those could stop at 0.05 eV/Å, so either may be a shelf and no true minimum.", "top_above_the_reactants_eV": {"rev-vdW-DF2": 0.61, "r²SCAN+rVV10": 0.6, "optB88-vdW": 0.69, "RPBE": 0.79, "range": "0.19 eV, 28% of their mean size (0.09 eV without RPBE)"}, "reaction_energy_eV": {"rev-vdW-DF2": 0.2, "r²SCAN+rVV10": 0.07, "optB88-vdW": 0.24, "RPBE": 0.38, "range": "0.31 eV, 139% of their mean size (0.17 eV without RPBE)", "signs": "agree"}, "rates": {"about": "By transition-state theory, at kT/h over the highest in free energy of the top and the two sides, with no tunnelling, diffusion or count of equivalent paths. Where two fragments meet, a constant is per site, and is to be multiplied by both coverages. The adsorbate's atoms vibrate harmonically on a rigid slab, with imaginary modes and those under 50 cm⁻¹ raised to that, which understates the entropy of what is loosely bound.", "°C": [200, 300, 400], "forward": {"rev-vdW-DF2_zero_point_change_to_the_top_eV": -0.13, "rev-vdW-DF2_prefactor_over_the_top_at_300_°C_per_s": "7.5e+12", "log10_rate_constant_per_s": {"rev-vdW-DF2": [7.7, 8.6, 9.3], "r²SCAN+rVV10": [7.8, 8.7, 9.4], "optB88-vdW": [6.8, 7.9, 8.7], "RPBE": [5.8, 7.1, 8.0], "range": [2.0, 1.6, 1.4], "range_without_RPBE": [1.0, 0.8, 0.7]}}, "backward": {"rev-vdW-DF2_zero_point_change_to_the_top_eV": -0.03, "rev-vdW-DF2_prefactor_over_the_top_at_300_°C_per_s": "1.3e+13", "log10_rate_constant_per_s": {"rev-vdW-DF2": [8.9, 9.7, 10.3], "r²SCAN+rVV10": [7.7, 8.7, 9.4], "optB88-vdW": [8.6, 9.5, 10.1], "RPBE": [9.0, 9.8, 10.4], "range": [1.3, 1.1, 1.0], "range_without_RPBE": [1.2, 1.0, 0.9]}}}, "in_rev-vdW-DF2": {"apart": {"CH2*": "C to 1 Co and 1 Si", "CH*": "C to 2 Co and 2 Si", "H*": "H to 1 Co and 1 Si"}, "along_the_path": {"before": {"eV_against_the_top_on_the_structures_mesh": -0.27, "parting_C1–H2_Å": 1.18, "bonded": "C to 2 Co and 1 Si; H to 1 Co"}, "top": {"eV_against_the_top_on_the_structures_mesh": 0.0, "parting_C1–H2_Å": 1.73, "bonded": "C to 2 Co and 1 Si; H to 1 Co"}, "after": {"eV_against_the_top_on_the_structures_mesh": -0.14, "parting_C1–H2_Å": 2.59, "bonded": "C to 2 Co and 1 Si; H to 1 Co and 1 Si"}}, "at_the_top": {"bonds_to_the_slab_Å": {"C1–Si(s)": [1.83], "C1–Co(s)": [1.9, 2.07], "H2–Co(s)": [1.5]}, "own_bonds_Å": {"C1–H3": 1.09}, "bader_charge_e": -1.04, "bader_charges_e": {"C1": -1.04, "H2": -0.07, "H3": 0.07}, "work_function_eV": {"clean": 4.79, "with_it": 4.72}, "d_band_centre_of_the_bonded_atoms_when_clean_eV": -1.2, "largest_move_of_a_slab_atom_Å": 0.35, "wavenumbers_cm-1": "559i 280 359 508 637 735 960 1932 3074", "structure_Å": "C1 0.00 0.00 0.97; H2 0.98 -1.33 1.50; H3 0.13 0.49 1.94; Co(s) 0.27 1.13 -0.75; Si(s) -1.59 -0.29 0.10; Co(s) 0.96 -1.32 0.00"}}, "run_times": ["a search for a fragment's poses with the learned potential PET-MAD (99 atoms): 160 s on 16 vCPUs (AMD EPYC).", "a search for a step's saddles with the learned potential PET-MAD (99 atoms): 937 s on 16 vCPUs (AMD EPYC).", "rev-vdW-DF2 search for a saddle and its ends in our DFT code, with the learned potential PET-MAD choosing the steps (99 atoms): 831 s on 16 vCPUs (AMD EPYC).", "rev-vdW-DF2 relaxation of a slab in our DFT code (96 atoms): 26 s on 16 vCPUs (AMD EPYC).", "rev-vdW-DF2 single point on a slab in our DFT code, with a search for lower electronic states, 3 runs (96 to 99 atoms): 20 to 572 s each on 16 vCPUs (AMD EPYC).", "r²SCAN+rVV10 single point on a slab in our DFT code, with a search for lower electronic states, 2 runs (96 to 99 atoms): 140 to 194 s each on 16 vCPUs (AMD EPYC).", "optB88-vdW single point on a slab in our DFT code, with a search for lower electronic states, 2 runs (96 to 99 atoms): 38 to 60 s each on 16 vCPUs (AMD EPYC).", "RPBE single point on a slab in our DFT code, with a search for lower electronic states, 2 runs (96 to 99 atoms): 33 to 49 s each on 16 vCPUs (AMD EPYC).", "searches for saddles and their ends with a learned potential, and not DFT (99 atoms): 10 s on one shared H100.", "rev-vdW-DF2 force constants of an adsorbate by finite differences in our DFT code (99 atoms): 348 s on 16 vCPUs (AMD EPYC)."]}